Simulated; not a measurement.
{"material": "amorphous BNbO₄ on Ge", "family": "amorphous insulators on silicon, germanium and other cubic channels", "design": {"channel": "Ge", "host": "B", "guest": "Nb", "share": 0.5, "nitrogen": 0}, "what": "one cell of amorphous BNbO₄", "formula": "Nb18B18O72", "method": "Quenched from the melt with the learned potential PET-MAD, which also gave the vibrations, and relaxed with its cell in r²SCAN (our DFT code). The gap with vibrations is from one snapshot, so its difference from the gap at rest is noisy. A gap is at Γ. It passes over one filled level for every 20 anions, and up to as many empty ones that are spread over fewer than ten atoms. The number of empty levels that are passed over is 0 in r²SCAN, 0 in HSE06, and in dielectric-dependent PBE0 0 at rest and 1 in the snapshot. So those four gaps may not all end on the same level. With no empty level passed over in each, and the same filled ones, the gaps would be 3.61, 4.67, 6.37 and 5.95 eV. Our DFT code is version 0.2.0, and VASP is version 6.6.1, in our patched build r10. PET-MAD gives forces in two ways, as the gradient of its energy and by a quicker direct prediction, which needn't agree with it. This cell was quenched with the gradient, and the glasses in the method's own check against measurements with the direct forces. The optical permittivity is from r²SCAN in VASP.", "check_against_measurements": {"summary": "This method failed its check, against internal photoemission from one group on 12 channels and photoemission from seven groups on silicon. Between channels, a change in the insulator's conduction edge over the channel's valence edge was 0.68 eV off (root mean square), where 0.5 was allowed and predicting no change gives 0.70. A change of insulator was 0.69 eV off for electrons, against 0.64, and 0.87 for holes, against 0.92. Without silica, both were about twice as far off as predicting no change. Against internal photoemission, the conduction edges of insulators other than silica lay 0.5 eV too low on silicon, on average, and 0.5 eV too high on germanium. Barriers for holes were 0.7 eV too high on average, and Al₂O₃'s and HfO₂'s on silicon 0.9 to 2.3 eV too high. Nine of the alloy channels weren't compared, SiGe among them. The channel's gap, which the barrier for electrons subtracts, is unchecked, as are the density, the permittivity and the bonds.", "properties": {}}, "caveats": ["By our own rule, a cell is partly crystallised if its cations' strongest Bragg peak is over half a perfect crystal's. Glassy ones have 0.15 to 0.4 of it, and some lie between.", "The hybrid's gaps of these glasses can miss those of real films by about 2 eV either way. Silica's is 9.9 eV against a measured 8.9 (Afanas'ev and Stesmans, 2000)."], "quench_ps": 14.1, "partly_crystallised": false, "density_g_cm3": 2.702, "optical_permittivity_zz": 2.861, "gap_ev": {"r2scan": 3.606, "hse06": 4.666, "dielectric_dependent_pbe0": 6.373, "dielectric_dependent_pbe0_with_vibrations": 6.028}, "cations": {"B": {"anions_around": 3.056, "median_bond_angstrom": 1.369}, "Nb": {"anions_around": 5.222, "median_bond_angstrom": 1.927}}, "largest_force_left_ev_angstrom": 0.046, "structure_from_learned_potential": {"lattice_angstrom": [[12.34, 0.0, 0.0], [0.0, 12.34, 0.0], [0.0, 0.0, 12.34]], "sites_fractional": [["O", 0.1684, 0.4195, 0.8153], ["O", 0.6122, 0.1579, 0.9488], ["B", 0.7328, 0.1188, 0.2571], ["O", 0.8123, 0.2449, 0.7103], ["O", 0.3654, 0.4715, 0.4101], ["O", 0.1507, 0.6174, 0.8975], ["O", 0.2318, 0.3563, 0.0136], ["O", 0.8243, 0.4093, 0.808], ["O", 0.9669, 0.5029, 0.9038], ["Nb", 0.0025, 0.5192, 0.4653], ["O", 0.8396, 0.0346, 0.6213], ["Nb", 0.1073, 0.4564, 0.9604], ["O", 0.7041, 0.6114, 0.2801], ["O", 0.2828, 0.2492, 0.4403], ["O", 0.1982, 0.0494, 0.5388], ["O", 0.5168, 0.787, 0.6088], ["O", 0.0722, 0.5089, 0.2908], ["O", 0.1598, 0.8592, 0.8964], ["Nb", 0.359, 0.3398, 0.3318], ["O", 0.982, 0.3123, 0.7392], ["O", 0.3621, 0.7195, 0.9406], ["O", 0.0217, 0.7985, 0.3407], ["Nb", 0.1117, 0.3946, 0.6808], ["B", 0.4693, 0.4712, 0.4683], ["Nb", 0.6574, 0.7466, 0.6427], ["B", 0.6179, 0.3291, 0.4449], ["O", 0.028, 0.6692, 0.1957], ["O", 0.2138, 0.3729, 0.2763], ["Nb", 0.6942, 0.561, 0.4091], ["O", 0.7279, 0.9443, 0.968], ["Nb", 0.6761, 0.6631, 0.9024], ["Nb", 0.333, 0.573, 0.6211], ["Nb", 0.1502, 0.228, 0.0434], ["B", 0.8715, 0.3266, 0.7556], ["B", 0.5106, 0.1613, 0.9939], ["O", 0.3395, 0.6081, 0.7617], ["O", 0.7118, 0.6758, 0.5265], ["O", 0.0811, 0.3809, 0.4215], ["O", 0.1326, 0.8345, 0.4917], ["B", 0.4357, 0.1002, 0.3493], ["O", 0.1048, 0.523, 0.1012], ["O", 0.0362, 0.3254, 0.9862], ["Nb", 0.1572, 0.1815, 0.4882], ["B", 0.5996, 0.1382, 0.4138], ["O", 0.1495, 0.1123, 0.9441], ["O", 0.4462, 0.4814, 0.5863], ["O", 0.655, 0.6355, 0.746], ["B", 0.0701, 0.5686, 0.1936], ["B", 0.0599, 0.1355, 0.2481], ["O", 0.7417, 0.8735, 0.6283], ["B", 0.0739, 0.7638, 0.4311], ["O", 0.0612, 0.2157, 0.1714], ["O", 0.6658, 0.8781, 0.1968], ["B", 0.7789, 0.9639, 0.6781], ["O", 0.6848, 0.8128, 0.8278], ["O", 0.2547, 0.0084, 0.7495], ["O", 0.3821, 0.5318, 0.9873], ["O", 0.852, 0.0011, 0.113], ["Nb", 0.1364, 0.9986, 0.83], ["Nb", 0.2347, 0.7257, 0.852], ["O", 0.4442, 0.2492, 0.9813], ["O", 0.264, 0.1644, 0.1314], ["O", 0.414, 0.3852, 0.1942], ["O", 0.4784, 0.0747, 0.0558], ["O", 0.7155, 0.1639, 0.1575], ["O", 0.6959, 0.4025, 0.4259], ["Nb", 0.9296, 0.1483, 0.6722], ["B", 0.9009, 0.0419, 0.2066], ["O", 0.8364, 0.0869, 0.2842], ["O", 0.4274, 0.1981, 0.2951], ["O", 0.6447, 0.224, 0.4665], ["O", 0.5081, 0.3587, 0.4401], ["O", 0.7585, 0.9851, 0.7863], ["Nb", 0.3572, 0.0453, 0.1508], ["O", 0.5009, 0.0939, 0.4395], ["B", 0.1267, 0.4131, 0.3249], ["B", 0.8626, 0.4879, 0.8754], ["O", 0.7355, 0.7376, 0.0209], ["B", 0.4096, 0.7934, 0.5726], ["O", 0.387, 0.0129, 0.3025], ["B", 0.4238, 0.6288, 0.9585], ["O", 0.1744, 0.2743, 0.6257], ["O", 0.5435, 0.5514, 0.4334], ["O", 0.1979, 0.5031, 0.6022], ["O", 0.5764, 0.4246, 0.0388], ["Nb", 0.7745, 0.8534, 0.1162], ["O", 0.8438, 0.1779, 0.9513], ["O", 0.0096, 0.0393, 0.22], ["Nb", 0.7431, 0.108, 0.0144], ["O", 0.3625, 0.6983, 0.5375], ["O", 0.8664, 0.5382, 0.4246], ["O", 0.0659, 0.6583, 0.4658], ["O", 0.2203, 0.7713, 0.7042], ["O", 0.0036, 0.1811, 0.5482], ["O", 0.5357, 0.6408, 0.947], ["O", 0.8896, 0.7981, 0.204], ["B", 0.9795, 0.7535, 0.2487], ["O", 0.2901, 0.9347, 0.1011], ["O", 0.6499, 0.097, 0.3247], ["B", 0.7218, 0.912, 0.8612], ["O", 0.1046, 0.1479, 0.3473], ["O", 0.9905, 0.476, 0.6073], ["O", 0.7836, 0.5584, 0.9115], ["Nb", 0.4417, 0.3939, 0.0436], ["O", 0.0097, 0.0938, 0.7843], ["O", 0.075, 0.9247, 0.6988], ["Nb", 0.1983, 0.9027, 0.6117], ["O", 0.3544, 0.8858, 0.5774]]}, "structure_after_r2scan": {"lattice_angstrom": [[12.378, 0.25, -0.301], [0.25, 12.218, 0.146], [-0.301, 0.146, 12.282]], "sites_fractional": [["O", 0.1734, 0.4186, 0.8159], ["O", 0.5938, 0.1547, 0.9468], ["B", 0.7359, 0.1178, 0.2552], ["O", 0.8108, 0.2635, 0.7023], ["O", 0.3641, 0.4656, 0.4223], ["O", 0.1596, 0.6179, 0.8974], ["O", 0.2382, 0.3581, 0.0228], ["O", 0.8275, 0.4253, 0.8025], ["O", 0.9742, 0.5148, 0.8949], ["Nb", 0.9993, 0.5224, 0.4534], ["O", 0.8325, 0.0447, 0.6249], ["Nb", 0.1145, 0.4615, 0.958], ["O", 0.6769, 0.6053, 0.275], ["O", 0.2767, 0.2456, 0.4448], ["O", 0.1856, 0.053, 0.5361], ["O", 0.5183, 0.7906, 0.6114], ["O", 0.0688, 0.5089, 0.2866], ["O", 0.1665, 0.8616, 0.8983], ["Nb", 0.3613, 0.3346, 0.3432], ["O", 0.9822, 0.3213, 0.735], ["O", 0.3742, 0.7179, 0.9372], ["O", 0.0226, 0.8071, 0.3287], ["Nb", 0.1134, 0.3971, 0.6798], ["B", 0.472, 0.4652, 0.479], ["Nb", 0.6633, 0.7514, 0.6372], ["B", 0.6269, 0.326, 0.4548], ["O", 0.0219, 0.6734, 0.1891], ["O", 0.2152, 0.3727, 0.2768], ["Nb", 0.6849, 0.5612, 0.4082], ["O", 0.7167, 0.9459, 0.9623], ["Nb", 0.676, 0.661, 0.8979], ["Nb", 0.3373, 0.5662, 0.6257], ["Nb", 0.1607, 0.2279, 0.0427], ["B", 0.873, 0.3415, 0.7491], ["B", 0.4996, 0.1542, 0.0016], ["O", 0.3446, 0.5982, 0.7662], ["O", 0.7071, 0.6823, 0.5172], ["O", 0.0818, 0.3762, 0.4173], ["O", 0.1281, 0.835, 0.4903], ["B", 0.452, 0.0894, 0.3649], ["O", 0.1044, 0.5267, 0.099], ["O", 0.0454, 0.3291, 0.9764], ["Nb", 0.1462, 0.1909, 0.4832], ["B", 0.6174, 0.135, 0.4221], ["O", 0.1624, 0.1174, 0.9379], ["O", 0.4546, 0.4742, 0.597], ["O", 0.6797, 0.6355, 0.7401], ["B", 0.067, 0.5715, 0.1885], ["B", 0.0565, 0.1416, 0.2373], ["O", 0.7488, 0.8761, 0.6254], ["B", 0.0708, 0.7685, 0.4244], ["O", 0.0646, 0.2234, 0.1613], ["O", 0.6534, 0.8936, 0.1903], ["B", 0.7746, 0.9698, 0.6765], ["O", 0.6766, 0.815, 0.8222], ["O", 0.2556, 0.0083, 0.7475], ["O", 0.388, 0.5283, 0.9921], ["O", 0.8459, 0.9963, 0.1077], ["Nb", 0.1406, 0.003, 0.8273], ["Nb", 0.2397, 0.7277, 0.8531], ["O", 0.4297, 0.2441, 0.9964], ["O", 0.2615, 0.1455, 0.1424], ["O", 0.4163, 0.3824, 0.2093], ["O", 0.4777, 0.0645, 0.0646], ["O", 0.7117, 0.164, 0.1541], ["O", 0.6996, 0.4021, 0.4355], ["Nb", 0.9239, 0.1595, 0.6664], ["B", 0.9005, 0.0397, 0.1982], ["O", 0.8408, 0.0798, 0.2801], ["O", 0.4275, 0.1896, 0.3134], ["O", 0.6621, 0.2196, 0.4757], ["O", 0.5152, 0.3523, 0.4507], ["O", 0.746, 0.9894, 0.7818], ["Nb", 0.3672, 0.03, 0.1647], ["O", 0.5263, 0.0844, 0.4523], ["B", 0.1271, 0.4107, 0.3225], ["B", 0.8685, 0.4976, 0.8744], ["O", 0.7112, 0.7385, 0.0235], ["B", 0.4087, 0.7928, 0.5766], ["O", 0.4092, 0.9998, 0.3178], ["B", 0.4313, 0.6194, 0.9511], ["O", 0.1704, 0.2725, 0.6263], ["O", 0.5391, 0.5477, 0.4408], ["O", 0.2016, 0.5004, 0.6024], ["O", 0.5768, 0.4017, 0.0571], ["Nb", 0.7582, 0.8553, 0.1136], ["O", 0.8254, 0.182, 0.9448], ["O", 0.0089, 0.0468, 0.2013], ["Nb", 0.7327, 0.1098, 0.0106], ["O", 0.3666, 0.6954, 0.5457], ["O", 0.862, 0.5438, 0.4108], ["O", 0.0598, 0.6613, 0.4572], ["O", 0.2222, 0.7707, 0.7055], ["O", 0.9941, 0.1915, 0.5431], ["O", 0.5398, 0.6164, 0.9245], ["O", 0.8714, 0.7915, 0.2081], ["B", 0.9721, 0.7555, 0.2438], ["O", 0.3079, 0.9154, 0.1188], ["O", 0.6589, 0.1026, 0.327], ["B", 0.7106, 0.9145, 0.8553], ["O", 0.0915, 0.1525, 0.3422], ["O", 0.992, 0.482, 0.5975], ["O", 0.7916, 0.5608, 0.9255], ["Nb", 0.4408, 0.388, 0.0576], ["O", 0.0093, 0.1006, 0.7805], ["O", 0.0757, 0.9283, 0.6971], ["Nb", 0.1942, 0.9073, 0.6086], ["O", 0.3482, 0.8856, 0.578]]}, "run_times": ["r²SCAN and HSE06 on the channel's crystal in our DFT code (8 atoms): 44 s on 16 vCPUs (Intel Xeon).", "melt and quench of the insulator on the channel with PET-MAD, 10 runs (242 atoms): 735 to 2,216 s each on 16 vCPUs (AMD EPYC, Intel Xeon).", "r²SCAN relaxation of the stack in our DFT code, 10 runs (242 atoms): 326 to 765 s each on 16 vCPUs (Intel Xeon).", "melt, quench and vibrations of the glass with PET-MAD, on its energy's gradient, 6 runs (108 atoms): 3,241 to 3,745 s each on 4 vCPUs (AMD EPYC).", "r²SCAN relaxation of the glass in our DFT code, 6 runs (108 atoms): 176 to 920 s each on 16 vCPUs (AMD EPYC, Intel Xeon).", "levels of the glass in our DFT code, once with HSE06 and twice with dielectric-dependent PBE0, 6 runs (108 atoms): 249 to 489 s each on 16 vCPUs (AMD EPYC, Intel Xeon)."]}